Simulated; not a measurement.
{"fragment": "C2", "formula": "C2", "covered_by": "CN*, 4 in the cell, or 3.9 a nm²", "face": "Ru(0001)", "about": "Part of a network of reactions for the thermal atomic layer deposition of Ru on itself. The slab was cut from the crystal at rev-vdW-DF2's lattice (a = 2.711, c = 4.276 Å), and is 6.4 Å thick, with its lowest 50% of atoms held. In rev-vdW-DF2's tests of this slab with Cl, CO and an adatom, a finer k-mesh than the energies' moved an energy of adsorption by up to 0.01 eV (0.5%), a wider cell (where the site was the same) by 0.01 eV (0.6%), and more held layers by 0.07 eV (3.3%), where the percentages are of those energies' mean size.", "method": "Plane-wave PAW DFT in our DFT code. rev-vdW-DF2 made the structures and vibrations, from starts that learned potentials proposed, and r²SCAN+rVV10, optB88-vdW and RPBE are single points on those structures. optB88-vdW is close kin to rev-vdW-DF2, so their agreement shows little. RPBE has no dispersion, so it binds large fragments too weakly, to the slab and to each other. A star marks what is adsorbed. Energies are electronic, with no zero-point energy unless they say so. PET-MAD ran with D3 dispersion. The slab is Ru64, with its lowest 32 atoms held, in a cell of 1.02 nm² by 22.5 Å, with a dipole correction. Its k-mesh is 2×2 shifted for structures and 3×3 shifted for energies, which are extrapolated from a Gaussian smearing of 0.2 eV. Each energy had a search for lower electronic states. rev-vdW-DF2's also tested for a magnet, and the other methods have spin only where it found one. In a bond or a structure the slab's atoms are marked (s) and the layer's (l), and z is from the slab's highest atom under the layer alone. Atoms count as bonded within 1.22 times the sum of their covalent radii plus 0.1 Å, and hollows of different stacking aren't told apart. Wavenumbers are with the slab held still, so by the reduced mass the stretch of a bond to one of its atoms is too low, by up to about half where that atom is much the lighter. The layer is held still too, so the stretch of a heavy atom's bond to one of its light atoms can be several times too low. The layer's copies are spectators, and whatever the equation names is added to them. Every structure has that same count, which stay whole on the slab but are arranged anew, and its energy is taken against the layer alone, as its own search arranged it, which needn't be the lowest way. What is added can squeeze the spectators into the rest of a small cell, which can cost more than on a wide face at this coverage. Only a metal atom that is added, bare or in a complex, may bond to spectators, and not if one of its ligands is their like. Any other bond to one counts as another species, and so as another step. Whether such a layer would form, or last at a process's temperature, isn't tested here.", "the_layer_alone_in_rev-vdW-DF2": {"copies_by_their_bonds": {"C to 3 Ru; N to 2 Ru": 4}}, "known_errors": ["Against 9 binding energies of H, O and small molecules on Ru, Rh and Ir, derived from measurements, the mean absolute error was 0.33 eV (29% of the mean size) in rev-vdW-DF2, 0.49 (43%) in r²SCAN+rVV10, 0.33 (29%) in optB88-vdW and 0.29 (25%) in RPBE. In rev-vdW-DF2, all of them were too strong. RPBE's error is mostly that of NH₃ and two alkanes, which it binds too weakly or not at all. In rev-vdW-DF2, 7 differences between them of over 0.2 eV (0.61 on average) were 25% off, and 100% had the right sign. So rev-vdW-DF2 missed our pass mark (0.2 eV and 25%, with differences under 50% off and 85% right in sign). Trends between faces are barely tested. No measured case had a halogen, a precursor or a large ligand, or was on Mo or a compound.", "No measured case had B, Si, P, a bare cluster or a C–C scission, and the error in an energy of formation grows with each atom.", "That check is of clean faces. Among spectators only two values were checked, water's binding among O on Ru and CO's barrier to burning among O on Rh (with 0.44 of a layer, against the measured 0.5), and the mean absolute error was 0.18 eV (20% of the mean size) in rev-vdW-DF2, 0.33 (37%) in r²SCAN+rVV10, 0.18 (21%) in optB88-vdW and 0.27 (30%) in RPBE. These are too few for a pass.", "A lower arrangement may exist. A fragment that is no step's reactant has seldom had such a start.", "Of 161 random states and tops on covered faces, a search twice as long from another seed found one lower by over 0.1 eV for 29 (18%), by 1.12 eV at most, and only a higher one for 25. It found one for 1 of the 2 that had none.", "In 14 random cases with no spin in the narrower cells, VASP's r²SCAN+rVV10 gave the saddles' heights over their two ends within 0.008 eV of this program's on average (1.0% of their mean size), and 0.04 eV at worst."], "search": "The learned potential PET-MAD relaxed 56 starts, and then 32 changes to the lowest. Some were set aside, as it bonded to a spectator (2 starts). Another learned potential relaxed the lowest again. DFT relaxed 5 of the proposed structures.", "reaction": "2 CH4(g) → C2* + 4 H2(g)", "its_energy_eV": {"covered": {"rev-vdW-DF2": 3.63, "r²SCAN+rVV10": 3.89, "optB88-vdW": 3.69, "RPBE": 4.38, "range": "0.75 eV, 19% of their mean size (0.26 eV without RPBE)", "signs": "agree"}, "clean": {"rev-vdW-DF2": 2.94, "r²SCAN+rVV10": 3.14, "optB88-vdW": 3.04, "RPBE": 3.6}}, "rise_from_the_clean_face_eV": {"rev-vdW-DF2": 0.68, "r²SCAN+rVV10": 0.75, "optB88-vdW": 0.65, "RPBE": 0.78, "range": "0.13 eV, 18% of their mean size (0.10 eV without RPBE)", "signs": "agree"}, "in_rev-vdW-DF2": {"bonded": "C to 3 Ru (×2)", "bonded_on_the_clean_face": "C to 3 Ru (×2)", "bonds_to_the_slab_Å": {"C1–Ru(s)": [2.06, 2.09, 2.14], "C2–Ru(s)": [2.04, 2.08, 2.15]}, "own_bonds_Å": {"C1–C2": 1.37}, "bader_charge_e": -0.87, "bader_charges_e": {"C1": -0.41, "C2": -0.46}, "work_function_eV": {"the_layer_alone": 6.03, "with_it": 6.18}, "wavenumbers_cm-1": "341 396 405 445 500 1242", "to_the_nearest_spectators_Å": ["C2–C(l) 3.06", "C1–N(l) 3.57", "C2–C(l) 4.05"], "structure_Å": "C1 0.00 0.00 1.35; C2 -0.02 1.37 1.28; Ru(s) 0.06 -1.60 0.05; Ru(s) -1.43 0.61 -0.05; Ru(s) 1.58 0.63 0.05; Ru(s) 0.06 3.00 0.06; C(l) 3.00 1.80 1.49; N(l) 2.02 -2.89 1.92; C(l) -4.03 1.91 1.47"}, "run_times": ["a search for a fragment's layers with the learned potential PET-MAD (92 atoms): 2,597 s on 16 vCPUs (AMD EPYC).", "anneals by molecular dynamics, and relaxations with a learned potential, and not DFT (72 atoms): 76 s on one shared H100.", "relaxations with a learned potential, and not DFT, 2 runs (72 to 74 atoms): 1 s each on one shared H100.", "rev-vdW-DF2 relaxation of a slab in our DFT code, 9 runs (72 to 74 atoms): 41 to 117 s each on 16 vCPUs (AMD EPYC, Intel Xeon).", "rev-vdW-DF2 single point on a slab in our DFT code, with a search for lower electronic states, 3 runs (72 to 74 atoms): 35 to 1,239 s each on 16 vCPUs (AMD EPYC, Intel Xeon).", "a search for a fragment's poses with the learned potential PET-MAD (66 atoms): 89 s on 16 vCPUs (AMD EPYC).", "a search for a fragment's poses among spectators with the learned potential PET-MAD (74 atoms): 164 s on 16 vCPUs (Intel Xeon).", "r²SCAN+rVV10 single point on a slab in our DFT code, with a search for lower electronic states, 2 runs (72 to 74 atoms): 113 to 160 s each on 16 vCPUs (AMD EPYC).", "optB88-vdW single point on a slab in our DFT code, with a search for lower electronic states, 2 runs (72 to 74 atoms): 49 to 60 s each on 16 vCPUs (AMD EPYC).", "RPBE single point on a slab in our DFT code, with a search for lower electronic states, 2 runs (72 to 74 atoms): 32 to 86 s each on 16 vCPUs (AMD EPYC, Intel Xeon).", "rev-vdW-DF2 force constants of an adsorbate by finite differences in our DFT code (74 atoms): 216 s on 16 vCPUs (Intel Xeon)."]}